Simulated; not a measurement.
{"formula": "Ba2Zn3Ge5", "space_group": "Ibam", "property": "plasma frequency and Fermi velocity", "method": {"name": "r²SCAN", "program": "The DFT code and BoltzTraP2 26.3.1", "known_error": "In our tests on 28 metals, its plasma frequencies missed the measured ones by 13% in the median and were mostly too high, most of all in the magnets Fe and FeSn, at 1.7 and 2.6 times the measured."}, "notes": ["BoltzTraP2 interpolated the bands from 4426 irreducible k-points. The sums over the Fermi surface are at 300 K, without spin–orbit coupling. The plasma frequency is Drude's, unscreened. All electrons are taken to have one mean free path λ, which isn't calculated. Correlations that make electrons heavier are left out."], "structure": {"cell": {"a": 10.386, "b": 13.092, "c": 6.519}, "sites": [["Ba", "8j", 0.2483, 0.3746, 0], ["Zn", "4a", 0, 0, 0.25], ["Zn", "8j", 0.12, 0.6262, 0], ["Ge", "4b", 0.5, 0, 0.25], ["Ge", "8g", 0, 0.2442, 0.25], ["Ge", "8j", 0.1302, 0.1181, 0]], "relaxed_in": "r²SCAN", "starting_structure": "a calculated one from the Alexandria database"}, "values": {"plasma_frequency_eV": 4.08, "rms_fermi_velocity_1e5_m_per_s": 7.24, "resistivity_times_mean_free_path_1e-16_ohm_m2": 22.9, "lowest_plasma_frequency_eV": 1.78, "highest_plasma_frequency_eV": 5.16, "resistivity_times_mean_free_path_along_best_axis_1e-16_ohm_m2": 14.6, "resistivity_times_mean_free_path_along_worst_axis_1e-16_ohm_m2": 106}, "ground_state": {"method": "r²SCAN", "program": "dft", "energy_above_hull_meV_per_atom": 50, "magnetic_order": "none"}, "notes_on_the_results": {"notes": ["The plasma frequency is 5.16 eV along c, 4.50 along b and 1.78 along a, with a root mean square of 4.08. On their own k-mesh, these sums have 0.27 states per eV and atom at the Fermi level.", "The resistivity times λ is 14.6 × 10⁻¹⁶ Ω m² along c, 18.8 along b and 106 along a, with a harmonic mean of 22.9.", "The remaining notes are on the crystal's structure and ground state.", "By learned potentials' estimate, a mixture with Ba₄Zn₃Ge₂₀ (structure by analogy, space group Ama2), which is large and not calculated here, lies about 4 meV per atom below the lowest calculated mixture of competing phases. That is too little for an estimate to count, so the energy above the hull may be too low. The estimate rests on a structure that a learned potential relaxed, and DFT didn't."]}, "run_times": {"this_property": ["r²SCAN single point with band energies, 13 runs (20 atoms, 96 k-points): from 17 s (bands at 38 k-points) to 4.9 min (bands at 1,475 k-points) on 16 vCPUs (Intel Xeon), summing to 26 min.", "BoltzTraP2, band interpolation and Boltzmann transport, 5 runs (20 atoms, 8 bands): from 6 s (38 irreducible k-points) to 15 s (1,362 irreducible k-points) on 4 vCPUs (AMD EPYC), summing to 42 s.", "BoltzTraP2, band interpolation and Boltzmann transport (20 atoms, 8 bands, 4,426 irreducible k-points): 58 s on 32 vCPUs (Intel Xeon).", "Together these used 7.6 vCPU-hours."]}}